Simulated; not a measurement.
{"property": "core-level binding energies and their shifts (XPS)", "surface": "Si(100)-(2×1), with one Cl on each dimer atom", "species": "AlHMe2 (hydridodimethylaluminium), after a reaction on the surface. It is split into CH4AlCl (with Cl from the slab, bonded to the surface's Cl) and CH3 (bonded to the surface's Si). Within the adsorbate 1 Al–C bond opened. Within the slab 1 Si–Cl bond opened.", "structure_from": "r²SCAN+rVV10 in our DFT code relaxed it, after a search with a learned potential. That search was for the whole adsorbate and met this product on the way, so other products may lie lower, and the barrier to it wasn't calculated. In that functional it lies at -1.43 eV from the clean slab and the free adsorbate.", "series": ["Core levels of the products of the adsorption of compounds of Al on Si(100)-(2×1), with one Cl on each dimer atom, changing the ligands", "Core levels of the products of the adsorption of AlHMe2 on Si(100), changing how the surface is ended"], "slab": "The slab was cut from the bulk crystal, with 7 atomic layers and an H-capped back. The lowest 2 layers and their H are held. Here its cell has 56 Si, 23 H, 8 Cl, Al and 2 C in all, on 1.18 nm², which makes 0.85 of the added species per nm².", "definition": "A binding energy is the energy that takes one electron out of that atom's core shell, with the other electrons relaxed and the nuclei held, as in the main line of an X-ray photoelectron spectrum (XPS). It counts from the clean face's vacuum level, with the substrate's own lines held where they are on the clean face, as spectra are aligned in practice. A measured spectrum counts from the sample's Fermi level, and so lies several eV lower, so it's the distances between the lines here, the substrate's included, that compare with one. A shift is this line less the other, so that a positive one is a higher binding energy. Its initial-state part is the change in the depth of the shell's Kohn–Sham level without a hole, and its final-state part is the rest, which is negative where the hole is better screened. Satellites, multiplets and vibrations are left out.", "method": "Plane-wave PAW DFT in VASP 6.6.1, in r²SCAN, HSE06 and PBEsol, all on that one structure, with a cutoff of 450 eV, real-space projectors, Gaussian smearing of 0.05 eV, a shifted 2×2 mesh, and the Coulomb kernel cut off across the vacuum. The PAW files are Si_GW, H, Cl_GW, Al_GW and C. Each energy is the difference of two self-consistent total energies, with and without the hole (ΔSCF). The hole is spherical and has no spin, and the rest of the core is frozen. The runs have no spin. The electron leaves the slab. Our own classical correction turns the thin slab, with a hole in every cell, into a thick solid with one hole. It treats the hole as a charge in a layered dielectric (after Komsa and Pasquarello, Phys. Rev. Lett. 110, 095505, 2013), whose permittivity is the slab's own answer to a field in r²SCAN. With a hole the bands' fillings are held, with few or no empty bands, so VASP's warnings of too few bands and of their order are expected. The energy is minimised until a step gains under 3 meV, or for at most 16 steps (twice, if those still gain over 30), in PBEsol from the ground state's orbitals, and then in each other functional from the last one's. That aims at the state which grows out of the ground state, though where the hole pulls an empty level down, electrons can drift into it. HSE06 took one point of that mesh, plus r²SCAN's change from there to the whole mesh. Charges are Bader's, from critic2, and count the hole's own. They're only a rough guide to a shift, since a hole makes its atom's basin swell, and the border between two atoms of one element moves easily. So a species' gain of Bader electrons overstates what the hole draws from the slab, most of all where its atom is bonded to the surface. A bond here is a distance within about 0.4 Å of the sum of two covalent radii. For H that is 0.3 Å, so a line's fragment may be named without an H that bridges to the surface.", "scale": "The calculation gives only differences, so each functional is made to match one measured line of each element, which no shift depends on: Al 2p3/2 at 72.7 eV from the Fermi level in aluminium (as given by Preobrajenski et al., 2021), with HSE06 made to match r²SCAN on AlCl3 gas instead; C 1s at 290.84 eV in CH4 gas (as given by Wang and Chong, 2025); Si 2p3/2 at 107.1 eV in SiH4 gas (our estimate from the 107.3 eV that Ozaki et al., 2016 give for Si 2p, which we take for the doublet's centre); Cl 2p3/2 at 207.39 eV in HCl gas (as given by Beach, 1985). ", "known_errors": "Our lab check was on bare and ended faces of Si, Ge, diamond and SiC, small organic molecules on Si and Ge, and bare III–V faces. r²SCAN missed 31 measured shifts between two lines of one element in one sample by 0.12 eV on average, or 25% of their mean size (HSE06 by 0.12 eV and PBEsol by 0.14 eV), and by 0.6 at most, and had the right sign in 24 of the 25 of 0.2 eV or more. It missed 6 distances between lines of unlike elements by 0.17 eV on average, or 0.06% (HSE06 by 0.16 eV and PBEsol by 0.24 eV), and by 0.3 at most. In a change of those from one species or surface to another it missed by 0.23 eV, or 25% of the changes' mean size. That met our own marks. It had no case like this one, with such a species on this sort of substrate, so these values' errors may be larger. The scale of Al is set in a metallic crystal, and carries over to other materials less well. On such scales r²SCAN's binding energies of gases were off from measurements by -0.1 to +0.1 eV for Sn, -1.2 to -0.3 eV for Ti, -1.1 to -0.3 eV for Cr, +0.3 to +0.4 eV for Fe and +0.2 to +0.9 eV for Co (at most 0.3%), and no other element was tested. A distance between such a line and another element's has that error too, and shifts between like compounds should be surer. On the molecules by which we chose the PAW files, r²SCAN's shifts differed on average from those of all-electron PySCF, whose whole core relaxes, by 0.15 eV for Al (6%; 6 molecules; 0.09 eV in the final-state part alone), 0.05 eV for C (1%; 10 molecules; 0.03 eV in the final-state part alone), 0.18 eV for Si (7%; 6 molecules; 0.11 eV in the final-state part alone) and 0.09 eV for Cl (3%; 7 molecules; 0.03 eV in the final-state part alone). In tests on a few insulators and semiconductors, a line moved by 0.03 eV on average and 0.16 at most with the holes twice as far apart, at the same coverage (21 holes, in PBEsol); by 0.03 eV on average and 0.10 at most with a thicker slab (9 holes, in PBEsol); by 0.01 eV on average and 0.08 at most with a finer k-mesh (15 holes, in PBEsol); by 0.03 eV on average and 0.13 at most with a cutoff of 600 eV and exact projectors (9 holes, in r²SCAN). No shift of a surface species from a free molecule was checked against measurements, and such a one also has the error of the face's vacuum level. The lines are for this coverage, and include the field of the species in the other cells. In three PBEsol tests outside metals, a quarter of the coverage moved a line by 0.14 to 0.37 eV, or 14 to 27% of the species' change to the vacuum level. A line also depends on its structure: bonds 0.02 Å shorter moved one molecule's Hf 4f by 0.22 eV.", "substrate": {"about": "Its own lines are of a hole on one atom near the clean slab's middle, which is only 6 Å under its outermost atoms, moved by their initial-state shifts to the mean of that element's atoms there.", "binding_energy_eV": {"Si 2p3/2": {"r²SCAN": 104.93, "HSE06": 105.07, "PBEsol": 105.01}}, "standard_deviation_of_those_atoms'_levels_in_r²SCAN_eV": {"Si": 0.14}, "electronic_permittivity_in_the_slab's_middle_in_r²SCAN": 11.3, "change_of_the_vacuum_level_from_the_clean_face's_in_r²SCAN_eV": 0.3}, "lines": [{"line": "Al 2p3/2", "atom": "Al1", "which_is": "Al in CH4Al, bonded to H and C, and to 2 Cl of the surface", "atoms_like_it_with_itself": 1, "bond_lengths_ang": {"H": [1.59], "C": [1.94], "surface Cl": [2.12, 2.5]}, "height_over_the_clean_face's_outermost_heavy_atom_ang": 1.7, "binding_energy_eV": {"r²SCAN": 78.86, "HSE06": 78.85, "PBEsol": 78.7}, "shifts": [{"from": "free AlHMe2's Al bonded to H and 2 C", "eV": {"r²SCAN": -0.94, "HSE06": -0.91, "PBEsol": -1.08}, "initial-state_part_in_r²SCAN_eV": 0.75, "final-state_part_in_r²SCAN_eV": -1.69}], "in_r²SCAN": {"bader_charge_without_and_with_the_hole_e": [2.27, 2.28], "species'_gain_of_bader_electrons_with_the_hole": 0.44, "correction_for_the_hole's_images_already_included_eV": 3.21}}, {"line": "C 1s", "atom": "C2", "which_is": "C in CH3, bonded to 3 H, and to Si of the surface", "atoms_like_it_with_itself": 1, "bond_lengths_ang": {"H": [1.09, 1.09, 1.09], "surface Si": [1.87]}, "height_over_the_clean_face's_outermost_heavy_atom_ang": -0.1, "binding_energy_eV": {"r²SCAN": 289.02, "HSE06": 289.07, "PBEsol": 289.0}, "shifts": [{"from": "free AlHMe2's C bonded to 3 H and Al", "eV": {"r²SCAN": -0.64, "HSE06": -0.6, "PBEsol": -0.75}, "initial-state_part_in_r²SCAN_eV": 1.46, "final-state_part_in_r²SCAN_eV": -2.1}], "in_r²SCAN": {"bader_charge_without_and_with_the_hole_e": [-0.71, -1.45], "species'_gain_of_bader_electrons_with_the_hole": 0.34, "correction_for_the_hole's_images_already_included_eV": 2.77}}, {"line": "C 1s", "atom": "C3", "which_is": "C in CH4Al, bonded to 3 H and Al", "atoms_like_it_with_itself": 1, "bond_lengths_ang": {"H": [1.09, 1.09, 1.09], "Al": [1.94]}, "height_over_the_clean_face's_outermost_heavy_atom_ang": 2.5, "binding_energy_eV": {"r²SCAN": 288.41, "HSE06": 288.46, "PBEsol": 288.48}, "shifts": [{"from": "free AlHMe2's C bonded to 3 H and Al", "eV": {"r²SCAN": -1.24, "HSE06": -1.22, "PBEsol": -1.27}, "initial-state_part_in_r²SCAN_eV": 0.08, "final-state_part_in_r²SCAN_eV": -1.32}], "in_r²SCAN": {"bader_charge_without_and_with_the_hole_e": [-0.7, -1.33], "species'_gain_of_bader_electrons_with_the_hole": 0.16, "correction_for_the_hole's_images_already_included_eV": 3.36}}, {"line": "Si 2p3/2", "atom": "Si4", "which_is": "surface Si bonded to 3 Si, and to C of the species", "atoms_like_it_with_itself": 1, "bond_lengths_ang": {"Si": [2.37, 2.37, 2.44], "species C": [1.87]}, "height_over_the_clean_face's_outermost_heavy_atom_ang": -1.8, "binding_energy_eV": {"r²SCAN": 105.21, "HSE06": 105.36, "PBEsol": 105.26}, "shifts": [{"from": "the substrate's own line", "eV": {"r²SCAN": 0.29, "HSE06": 0.29, "PBEsol": 0.25}, "initial-state_part_in_r²SCAN_eV": 0.06, "final-state_part_in_r²SCAN_eV": 0.23}], "in_r²SCAN": {"bader_charge_without_and_with_the_hole_e": [0.94, -0.59], "correction_for_the_hole's_images_already_included_eV": 2.57}}, {"line": "Cl 2p3/2", "atom": "Cl5", "which_is": "surface Cl bonded to Al of the species", "atoms_like_it_with_itself": 1, "bond_lengths_ang": {"species Al": [2.12]}, "height_over_the_clean_face's_outermost_heavy_atom_ang": 2.7, "binding_energy_eV": {"r²SCAN": 203.85, "HSE06": 203.84, "PBEsol": 203.85}, "in_r²SCAN": {"bader_charge_without_and_with_the_hole_e": [-0.82, 0.02], "correction_for_the_hole's_images_already_included_eV": 3.36}}, {"line": "Cl 2p3/2", "atom": "Cl6", "which_is": "surface Cl bonded to Si, and to Al of the species", "atoms_like_it_with_itself": 1, "bond_lengths_ang": {"Si": [2.14], "species Al": [2.5]}, "height_over_the_clean_face's_outermost_heavy_atom_ang": -0.2, "binding_energy_eV": {"r²SCAN": 205.16, "HSE06": 205.16, "PBEsol": 205.04}, "in_r²SCAN": {"bader_charge_without_and_with_the_hole_e": [-0.79, -0.1], "correction_for_the_hole's_images_already_included_eV": 2.78}}], "agreement_of_the_functionals": {"shifts_whose_sign_they_agree_on": 4, "shifts_whose_sign_they_disagree_on": 0, "their_mean_span": "0.10 eV, or 13% of the shifts' mean size"}, "clean_face's_top_atoms'_binding_energies_in_r²SCAN_eV": ["Cl bonded to Si, 0.0 Å deep: 204.56", "Si bonded to Cl and 3 Si, 1.9 Å deep: 105.80", "Si bonded to 4 Si, 3.2 Å deep: 104.85"], "structure": {"about": "In Å, with z along the outward normal. The atoms with lines are numbered, and the rest of the species and the slab's nearest atoms follow.", "cell_ang": [[10.872, 0.0, 0.0], [0.0, 10.872, 0.0], [0.0, 0.0, 25.0]], "atoms": ["Al1 0.00 0.00 0.00", "C2 -1.57 2.77 -1.88", "C3 0.75 1.61 0.79", "Si4 -1.05 2.12 -3.56", "Cl5 0.38 -1.83 1.00", "Cl6 1.59 -0.29 -1.91", "H -1.26 0.02 -0.96", "H -0.70 2.93 -1.24", "H -2.26 2.09 -1.40", "H -2.06 3.74 -2.03", "H 0.02 2.12 1.43", "H 1.60 1.36 1.43", "H 1.09 2.33 0.05", "Si 0.67 0.39 -3.71", "Si -0.11 3.84 -4.89", "Si -2.80 1.16 -4.85", "Cl -4.31 5.32 -1.73", "Cl 1.19 5.27 -1.74", "Cl -4.32 -0.14 -1.74", "Cl -1.53 -2.98 -1.77", "Cl 3.87 2.60 -1.74", "Si 2.47 1.30 -4.92", "Cl 3.94 -2.94 -1.71"]}, "run_times": ["the ground state of a slab in VASP, in PBEsol and then r²SCAN, with its answer to a field (90 atoms): 771 s on 16 vCPUs (AMD EPYC).", "the ground state of a slab in VASP, in PBEsol and then r²SCAN and then HSE06 (90 atoms): 741 s on 16 vCPUs (Intel Xeon).", "a core hole of a slab in VASP, in PBEsol and then r²SCAN, 6 runs (90 atoms): 236 to 351 s each on 16 vCPUs (AMD EPYC, Intel Xeon).", "a core hole of a slab in VASP, in PBEsol and then r²SCAN and then HSE06, 6 runs (90 atoms): 432 to 682 s each on 16 vCPUs (AMD EPYC, Intel Xeon)."]}